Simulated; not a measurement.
{"fragment": "SiHCl2", "formula": "SiHCl2", "covered_by": "Cl*, 14 in the cell, or 9.1 a nm²", "face": "NbSi₂(10-12)", "about": "Part of a network of reactions for the thermal atomic layer deposition of NbSi2 on itself. The slab was cut from the crystal at rev-vdW-DF2's lattice (a = 4.810, c = 6.607 Å), and is 7.6 Å thick, with its lowest 52% of atoms held and Si outermost. In rev-vdW-DF2 it had the lowest surface energy, by only 1 to 3%, of 24 endings of 6 low-index faces that aren't polar, each in its smallest cell, at chemical potentials midway between those of the film's equilibria with its two neighbouring solids. In rev-vdW-DF2's tests of this slab with Cl, CO and an adatom, a finer k-mesh than the energies' moved an energy of adsorption by up to 0.006 eV (0.5%), a wider cell (where the site was the same) by 0.01 eV (1.0%), and more held layers by 0.03 eV (2.5%), where the percentages are of those energies' mean size.", "method": "Plane-wave PAW DFT in our DFT code. rev-vdW-DF2 made the structures and vibrations, from starts that learned potentials proposed, and r²SCAN+rVV10, optB88-vdW and RPBE are single points on those structures. optB88-vdW is close kin to rev-vdW-DF2, so their agreement shows little. RPBE has no dispersion, so it binds large fragments too weakly, to the slab and to each other. A star marks what is adsorbed. Energies are electronic, with no zero-point energy unless they say so. PET-MAD ran with D3 dispersion. The slab is Nb27Si60, with its lowest 45 atoms held, in a cell of 1.53 nm² by 25 Å, with a dipole correction. Its k-mesh is 2×2 shifted for structures and 3×3 shifted for energies, which are extrapolated from a Gaussian smearing of 0.2 eV. Each energy had a search for lower electronic states. rev-vdW-DF2's also tested for a magnet, and the other methods have spin only where it found one. In a bond or a structure the slab's atoms are marked (s) and the layer's (l), and z is from the slab's highest atom under the layer alone. Atoms count as bonded within 1.22 times the sum of their covalent radii plus 0.1 Å, and hollows of different stacking aren't told apart. Wavenumbers are with the slab held still, so by the reduced mass the stretch of a bond to one of its atoms is too low, by up to about half where that atom is much the lighter. The layer is held still too, so the stretch of a heavy atom's bond to one of its light atoms can be several times too low. The layer's copies are spectators, and whatever the equation names is added to them. Every structure has that same count, which stay whole on the slab but are arranged anew, and its energy is taken against the layer alone, as its own search arranged it, which needn't be the lowest way. What is added can squeeze the spectators into the rest of a small cell, which can cost more than on a wide face at this coverage. Only a metal atom that is added, bare or in a complex, may bond to spectators, and not if one of its ligands is their like. Any other bond to one counts as another species, and so as another step. Whether such a layer would form, or last at a process's temperature, isn't tested here.", "the_layer_alone_in_rev-vdW-DF2": {"copies_by_their_bonds": {"Cl to 1 Nb and 1 Si": 9, "Cl to 1 Si": 4, "Cl to 2 Nb": 1}, "it_rebuilds_the_face": "It moves atoms of the slab by up to about 1.6 Å."}, "known_errors": ["Against 9 binding energies of H, O and small molecules on Ru, Rh and Ir, derived from measurements, the mean absolute error was 0.33 eV (29% of the mean size) in rev-vdW-DF2, 0.49 (43%) in r²SCAN+rVV10, 0.33 (29%) in optB88-vdW and 0.29 (25%) in RPBE. In rev-vdW-DF2, all of them were too strong. RPBE's error is mostly that of NH₃ and two alkanes, which it binds too weakly or not at all. In rev-vdW-DF2, 7 differences between them of over 0.2 eV (0.61 on average) were 25% off, and 100% had the right sign. So rev-vdW-DF2 missed our pass mark (0.2 eV and 25%, with differences under 50% off and 85% right in sign). Trends between faces are barely tested. No measured case had a halogen, a precursor or a large ligand, or was on Mo or a compound.", "That check is of clean faces. Among spectators only two values were checked, water's binding among O on Ru and CO's barrier to burning among O on Rh (with 0.44 of a layer, against the measured 0.5), and the mean absolute error was 0.18 eV (20% of the mean size) in rev-vdW-DF2, 0.33 (37%) in r²SCAN+rVV10, 0.18 (21%) in optB88-vdW and 0.27 (30%) in RPBE. These are too few for a pass.", "A lower arrangement may exist. A fragment that is no step's reactant has seldom had such a start.", "Of 161 random states and tops on covered faces, a search twice as long from another seed found one lower by over 0.1 eV for 29 (18%), by 1.12 eV at most, and only a higher one for 25. It found one for 1 of the 2 that had none.", "In 14 random cases with no spin in the narrower cells, VASP's r²SCAN+rVV10 gave the saddles' heights over their two ends within 0.008 eV of this program's on average (1.0% of their mean size), and 0.04 eV at worst."], "search": "The learned potential PET-MAD relaxed 118 starts, and then 96 changes to the lowest. Some were set aside, as a spectator rose out of contact with the slab (24 starts); it broke up (10 starts); it bonded to a spectator (9 starts); one of the slab's atoms left its site (5 starts). Another learned potential relaxed the lowest again. DFT relaxed 4 of the proposed structures.", "reaction": "2 HCl(g) + SiH4(g) → SiHCl2* + 2.5 H2(g)", "its_energy_eV": {"clean": {"rev-vdW-DF2": -2.49, "r²SCAN+rVV10": -2.58, "optB88-vdW": -2.51, "RPBE": -1.56}}, "in_rev-vdW-DF2": {"bonded": "Si to 1 Si", "bonded_on_the_clean_face": "Si to 1 Nb and 1 Si; H to 1 Nb", "bonds_to_the_slab_Å": {"Si2–Si(s)": [2.43]}, "own_bonds_Å": {"Cl1–Si2": 2.08, "Si2–H3": 1.49, "Si2–Cl4": 2.06}, "bader_charge_e": -0.05, "bader_charges_e": {"Cl1": -0.73, "Si2": 2.01, "H3": -0.61, "Cl4": -0.72}, "work_function_eV": {"the_layer_alone": 5.21, "with_it": 5.4}, "wavenumbers_cm-1": "36 57 77 105 119 203 263 490 526 714 734 2153", "to_the_nearest_spectators_Å": ["Cl1–Cl(l) 3.15", "Cl4–Cl(l) 3.28", "Si2–Cl(l) 3.45"], "structure_Å": "Cl1 0.00 0.00 2.28; Si2 -1.65 -1.24 2.06; H3 -2.82 -0.53 2.65; Cl4 -1.21 -2.84 3.29; Si(s) -1.91 -1.54 -0.33; Cl(l) 0.32 1.99 -0.13; Cl(l) -1.05 -4.74 0.62; Cl(l) -4.33 -3.41 1.96"}, "notes_on_the_results": {"doubts": ["SiHCl2*, with the layer, moves an atom of the slab by about 1.54 Å, so it doesn't simply lie on the face as that was cut."]}, "run_times": ["a search for a fragment's layers with the learned potential PET-MAD (107 atoms): 3,596 s on 16 vCPUs (AMD EPYC).", "anneals by molecular dynamics, and relaxations with a learned potential, and not DFT (101 atoms): 86 s on one shared H100.", "relaxations with a learned potential, and not DFT, 2 runs (101 to 105 atoms): 1 to 2 s each on one shared H100.", "rev-vdW-DF2 relaxation of a slab in our DFT code, 9 runs (101 to 105 atoms): 80 to 210 s each on 16 vCPUs (AMD EPYC, Intel Xeon).", "rev-vdW-DF2 single point on a slab in our DFT code, with a search for lower electronic states, 4 runs (101 to 105 atoms): 35 to 250 s each on 16 vCPUs (AMD EPYC, Intel Xeon).", "a search for a fragment's poses with the learned potential PET-MAD (91 atoms): 457 s on 16 vCPUs (AMD EPYC).", "a search for a fragment's poses among spectators with the learned potential PET-MAD (105 atoms): 1,109 s on 16 vCPUs (Intel Xeon).", "r²SCAN+rVV10 single point on a slab in our DFT code, with a search for lower electronic states, 2 runs (101 to 105 atoms): 215 to 461 s each on 16 vCPUs (Intel Xeon).", "optB88-vdW single point on a slab in our DFT code, with a search for lower electronic states, 2 runs (101 to 105 atoms): 52 to 75 s each on 16 vCPUs (AMD EPYC, Intel Xeon).", "RPBE single point on a slab in our DFT code, with a search for lower electronic states, 2 runs (101 to 105 atoms): 27 to 84 s each on 16 vCPUs (AMD EPYC, Intel Xeon).", "rev-vdW-DF2 force constants of an adsorbate by finite differences in our DFT code (105 atoms): 356 s on 16 vCPUs (AMD EPYC)."]}